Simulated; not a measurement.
{"formula": "C8H10N4OS2", "space_group": "P2_1", "property": "relaxed structure and formation energy", "method": {"name": "r²SCAN+rVV10", "program": "dft", "known_error": "On molecular and organic crystals with hydrogen in our tests, none with a Hubbard U, it put 14 formation energies 0.1 eV per atom below their measured enthalpies, and made volumes 5% too small, on average. Its competing phases and elements may have used any of our builds. Put on one zero, their energies agreed within 0.13 meV per atom in nine of ten, but about one magnetic run in fifty ended in another state."}, "notes": ["The hull is built from a list of measured and predicted phases of these elements, in the same method. Most of those were relaxed by a learned potential and then loosely by DFT, which in a few left the potential's cell as it was.", "The formation energy leaves out zero-point energy, which matters with so much hydrogen, and in our tests those of compounds rich in N–H bonds lay 0.06 to 0.19 eV per atom below their measured enthalpies.", "The cohesive energy is relative to free atoms, and not to free molecules.", "An organic compound can lie far above the hull and still keep, since its bonds change only over high barriers.", "The groups are judged by their atoms' distances, and leave out bonds to metals.", "A label such as C1 counts that element's sites, in the structure's order.", "The formation energy is relative to graphite, H₂ molecules, O₂ molecules, N₂ molecules and orthorhombic S₈.", "Our list of phases has no other structure of this formula, so none was compared."], "caution": "Some of these results are doubtful; see the notes after them.", "values": {"formation_energy_eV_per_atom": -0.06, "energy_above_hull_meV_per_atom": 255, "cohesive_energy_eV_per_atom": 4.59, "band_gap_eV": 1.53, "gap_is_direct": true, "least_direct_gap_eV": 1.53, "density_g_per_cm3": 1.59, "volume_Å3_per_atom": 10.15, "magnetic_order": "none", "covalent_groups_of_non_metals_per_formula_unit": {"C8H10N4OS2": 1}, "dimensions_of_bonding": 0, "is_polar": true, "nearest_neighbours_Å": {"H–N": 1.02, "C–H": 1.08, "C–O": 1.23, "C–N": 1.33, "C–S": 1.65}, "neighbours": {"C1": "1 O at 1.23 Å, 1 N at 1.35 Å and 1 C at 1.49 Å", "C2, C6 and C7": "1 H at 1.08 to 1.09 Å, 1 N at 1.33 Å and 1 C at 1.39 Å (N–C–C 121 to 122°)", "C3": "1 N at 1.36 Å and 2 S at 1.65 and 1.77 Å", "C4": "1 N at 1.34 Å and 2 C at 1.39 and 1.49 Å", "C5": "3 H at 1.09 Å and 1 N at 1.46 Å", "C8": "3 H at 1.09 Å and 1 S at 1.79 Å", "H1, H2, H4, H5, H6, H7, H8, H9 and H10": "1 C at 1.08 to 1.09 Å", "H3": "1 N at 1.02 Å, facing 1 S at 2.63 Å (N–H···S 133°), with 1 N to the side at 2.30 Å (N–H···N 100°)", "O": "1 C at 1.23 Å", "N1": "2 C at 1.36 and 1.46 Å and 1 N at 1.38 Å", "N2": "1 H at 1.02 Å, 1 C at 1.35 Å and 1 N at 1.38 Å (C–N–N 120°)", "N3 and N4": "2 C at 1.33 to 1.34 Å (116° apart)", "S1": "1 C at 1.65 Å", "S2": "2 C at 1.77 and 1.79 Å (102° apart)"}, "lowest_mixture_of_other_formulas": [{"formula": "C", "share_of_atoms": 0.267}, {"formula": "NH4CH2O2N", "space_group": "Ibam", "share_of_atoms": 0.22, "formation_energy_eV_per_atom": -0.731, "structure_is_from": "the Materials Project"}, {"formula": "(NH4)2S5", "space_group": "P2_1/c", "share_of_atoms": 0.2, "formation_energy_eV_per_atom": -0.3, "structure_is_from": "the Materials Project"}, {"formula": "C3H6N6", "space_group": "P2_1/c", "share_of_atoms": 0.167, "formation_energy_eV_per_atom": -0.23}, {"formula": "(NH4)2S", "space_group": "Fm-3m", "share_of_atoms": 0.147, "formation_energy_eV_per_atom": -0.377, "structure_is_from": "OQMD"}], "energy_above_that_mixture_meV_per_atom": 255}, "structure": {"cell": {"a": 3.837, "b": 6.358, "c": 20.817, "beta": 92.53}, "sites": [["C", "2a", 0.0474, 0, 0.3065], ["C", "2a", 0.0836, 0.8593, 0.4182], ["C", "2a", 0.085, 0.5583, 0.8564], ["C", "2a", 0.1637, 0.8364, 0.354], ["C", "2a", 0.2375, 0.3247, 0.2102], ["C", "2a", 0.317, 0.5376, 0.4393], ["C", "2a", 0.4097, 0.5188, 0.3756], ["C", "2a", 0.4377, 0.2652, 0.9334], ["H", "2a", 0.0413, 0.5014, 0.5652], ["H", "2a", 0.0382, 0.4341, 0.2252], ["H", "2a", 0.3249, 0.8494, 0.2366], ["H", "2a", 0.2428, 0.2556, 0.9698], ["H", "2a", 0.3454, 0.3801, 0.1657], ["H", "2a", 0.4418, 0.3099, 0.2478], ["H", "2a", 0.3856, 0.8963, 0.0564], ["H", "2a", 0.3759, 0.4116, 0.4732], ["H", "2a", 0.4509, 0.8818, 0.6406], ["H", "2a", 0.4189, 0.6173, 0.0684], ["O", "2a", 0.1336, 0.6497, 0.6787], ["N", "2a", 0.0899, 0.1155, 0.199], ["N", "2a", 0.1514, 0.9658, 0.2461], ["N", "2a", 0.1598, 0.7085, 0.4612], ["N", "2a", 0.3337, 0.6688, 0.3327], ["S", "2a", 0.1457, 0.7204, 0.9178], ["S", "2a", 0.2312, 0.2945, 0.8549]], "relaxed_in": "r²SCAN+rVV10", "before_relaxation": {"source": "a measured one from the Crystallography Open Database", "space_group": "P2_1", "cell": {"a": 4.09, "b": 6.448, "c": 20.783, "beta": 91.15}, "sites": [["C", "2a", 0.0281, 0, 0.3049], ["C", "2a", 0.0868, 0.8586, 0.4163], ["C", "2a", 0.0937, 0.5628, 0.8567], ["C", "2a", 0.1541, 0.8406, 0.3516], ["C", "2a", 0.2201, 0.3259, 0.2063], ["C", "2a", 0.3446, 0.5546, 0.4356], ["C", "2a", 0.4208, 0.5399, 0.3712], ["C", "2a", 0.4285, 0.2711, 0.9312], ["H", "2a", 0.0275, 0.4741, 0.5696], ["H", "2a", 0.0581, 0.4233, 0.2199], ["H", "2a", 0.2468, 0.8654, 0.2356], ["H", "2a", 0.2695, 0.2942, 0.9638], ["H", "2a", 0.3097, 0.3713, 0.1663], ["H", "2a", 0.3916, 0.3169, 0.2384], ["H", "2a", 0.3954, 0.8684, 0.0634], ["H", "2a", 0.4099, 0.4486, 0.4634], ["H", "2a", 0.4588, 0.9267, 0.6427], ["H", "2a", 0.4877, 0.6325, 0.0651], ["O", "2a", 0.1584, 0.6372, 0.679], ["N", "2a", 0.0698, 0.1225, 0.1975], ["N", "2a", 0.1359, 0.9743, 0.2449], ["N", "2a", 0.1813, 0.7148, 0.4592], ["N", "2a", 0.3267, 0.6832, 0.3287], ["S", "2a", 0.1449, 0.7187, 0.919], ["S", "2a", 0.2397, 0.3055, 0.8531]]}}, "measured": ["Measured at 290 K: a = 4.090 Å, b = 6.448 Å, c = 20.783 Å and β = 91.15° (Szczesio et al., Acta Crystallographica C, 2011; COD 2018131). The relaxed volume is 7.4% smaller. In the measured cell, the relaxed fractional coordinates put every atom but H within 0.16 Å of its measured place, and every H within 0.33 Å. A measured place of H is often rough, above all where it was found with X-rays, which hardly see H and put it too near the atom that it is bonded to."], "notes_on_the_results": {"notes": ["DFT reaches this structure both by itself and after a learned potential has taken the relaxation's first steps. No distortion of lower symmetry was looked for, except any that an order of spins or orbitals brings, so the crystal may be unstable against one.", "Its volume ends 7% smaller and its cell's a ends 6% shorter than in the measured structure from which it began. The calculation leaves out thermal and zero-point expansion.", "The strongest bonds, judged by their lengths, form separate C₈H₁₀ON₄S₂ groups, and the shortest contact between those is H–O at 2.09 Å. Between atoms other than H it is C–O at 3.17 Å.", "No moments survive from a start with parallel spins.", "The band gap is direct, at the zone-boundary point k = (0, 0, 0.5). The valence bands are as high at Γ, to within 0.01 eV. Here k is in the reciprocal axes of the conventional cell.", "In our tests on crystals of molecules, so narrow a gap in r²SCAN+rVV10 was typically 25 to 40% narrower than HSE06's, which may itself be too narrow."]}, "run_times": {"relaxation_and_ground_state": ["The learned potential PET-MAD, first guess at the structure, which DFT may not use (50 atoms): 32 s on 4 vCPUs (AMD EPYC).", "r²SCAN+rVV10 single point, 2 runs (50 atoms, 18 k-points, spin-polarised): 15 to 16 s each on 16 vCPUs (AMD EPYC).", "r²SCAN+rVV10 relaxation, 5 runs (50 atoms): from 9 s (18 k-points, 2 steps) to 44 s (18 k-points, 16 steps) on 16 vCPUs (AMD EPYC), summing to 2.0 min.", "r²SCAN+rVV10 single point with band energies, 2 runs (50 atoms, 18 k-points): 12 s (bands at 12 k-points) and 25 s (bands at 59 k-points) on 16 vCPUs (AMD EPYC).", "Together these used 53 vCPU-minutes."]}}